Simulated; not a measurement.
{"formula": "La8As3NS3", "space_group": "R-3m", "property": "plasma frequency and Fermi velocity", "method": {"name": "r²SCAN+rVV10", "program": "The DFT code and BoltzTraP2 26.3.1", "known_error": "In our tests on 28 metals, its plasma frequencies missed the measured ones by 13% in the median and were mostly too high, most of all in the magnets Fe and FeSn, at 1.7 and 2.6 times the measured."}, "notes": ["BoltzTraP2 interpolated the bands from 417 irreducible k-points. The sums over the Fermi surface are at 300 K, without spin–orbit coupling. The plasma frequency is Drude's, unscreened. All electrons are taken to have one mean free path λ, which isn't calculated. Correlations that make electrons heavier are left out.", "These are the figures of the magnetic order that is given, and can change much with that order.", "The remaining notes are on the crystal's structure and ground state.", "r²SCAN+rVV10 can give a metal moments that are too large, or that the real one lacks, and can choose the wrong order."], "caution": "The crystal's structure or ground state is in some doubt; see the notes after the results.", "values": {"plasma_frequency_eV": 2.07, "rms_fermi_velocity_1e5_m_per_s": 3.13, "resistivity_times_mean_free_path_1e-16_ohm_m2": 40.2, "lowest_plasma_frequency_eV": 2.03, "highest_plasma_frequency_eV": 2.08, "resistivity_times_mean_free_path_along_best_axis_1e-16_ohm_m2": 39.6, "resistivity_times_mean_free_path_along_worst_axis_1e-16_ohm_m2": 41.4, "spin_polarisation_of_current_percent": -12}, "structure": {"cell": {"a": 8.421, "c": 20.527}, "sites": [["La", "6c", 0, 0, 0.2514], ["La", "18h", 0.1514, 0.8486, 0.0743], ["As", "9d", 0.5, 0, 0.5], ["N", "3a", 0, 0, 0], ["S", "9e", 0.5, 0, 0]], "relaxed_in": "r²SCAN+rVV10", "starting_structure": "a calculated one from the Alexandria database"}, "ground_state": {"method": "r²SCAN+rVV10", "program": "dft", "energy_above_hull_meV_per_atom": 74, "magnetic_order": "ferromagnetic", "kind_of_order_is_decided_in_this_method": false}, "notes_on_the_results": {"notes": ["The plasma frequency is 2.08 eV in the ab plane and 2.03 along c, with a root mean square of 2.07.", "The resistivity times λ is 39.6 × 10⁻¹⁶ Ω m² in the ab plane and 41.4 along c, with a harmonic mean of 40.2.", "The mean plasma frequency is 1.37 eV for the majority spin and 1.55 eV for the minority spin, which add in squares. In these sums the two spins have 0.19 and 0.28 states per eV and atom, with root-mean-square velocities of 3.27 and 3.02 × 10⁵ m/s. With one relaxation time, the current's spin polarisation is 12%, in favour of the minority spin.", "The remaining notes are on the crystal's structure and ground state.", "The magnetic order is undecided, since a rougher run with opposed spins, which are slight within the atomic spheres, ended near or below parallel spins and wasn't followed up."]}, "run_times": {"this_property": ["r²SCAN+rVV10 single point with band energies, 7 runs (15 atoms, 6×6×6 k-mesh, spin-polarised): from 30 s (bands at 32 k-points) to 2.8 min (bands at 417 k-points) on 16 vCPUs, summing to 8.6 min.", "BoltzTraP2, band interpolation and Boltzmann transport, 4 runs (15 atoms, 10 bands): from 3 s (32 irreducible k-points) to 3 s (417 irreducible k-points) on 4 vCPUs (Intel Xeon), summing to 12 s.", "Together these used 2.3 vCPU-hours."]}}